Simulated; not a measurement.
{"formula": "Na4TmSc3Se8", "space_group": "R-3m", "property": "band gap", "method": {"name": "HSE06, without phonons or spin–orbit coupling", "program": "our DFT code", "known_error": "In our tests on six semiconductors with 4f electrons in the core, HSE06's gap was narrower than the measured one, mostly an edge of absorption, by 0.35 eV on average and by up to 0.6."}, "notes": ["Whether the gap is direct is left open, since the calculated cell is nearly 4 copies of a smaller one, whose bands it folds together.", "Real 4f levels can lie within the gap, and absorb light below it.", "The remaining notes are on the crystal's structure and ground state.", "Tm is calculated as trivalent, with its 4f electrons held in the core, so their moment and levels are left out. Its PAW file is pslibrary's, regenerated with an added f projector that was set by agreement with VASP.", "Tm's empty 4f level may really lie below the conduction band, and narrow the gap."], "values": {"band_gap_eV": 2.3, "gap_type": null, "least_direct_gap_eV": null}, "structure": {"cell": {"a": 7.929, "c": 20.659}, "sites": [["Na", "3a", 0, 0, 0], ["Na", "9e", 0.5, 0, 0], ["Tm", "3b", 0, 0, 0.5], ["Sc", "9d", 0.5, 0, 0.5], ["Se", "6c", 0, 0, 0.2395], ["Se", "18h", 0.163, 0.837, 0.0924]], "relaxed_in": "r²SCAN", "starting_structure": "a calculated one from the Alexandria database"}, "ground_state": {"method": "r²SCAN", "program": "our DFT code", "energy_above_hull_meV_per_atom": 4, "band_gap_eV": 1.75, "magnetic_order_without_4f_moments": "none"}, "run_times": {"this_property": ["Our DFT code, HSE06 single point with band energies (16 atoms, 3×3×3 k-mesh, bands at 3 k-points): 50 s on 16 vCPUs (AMD EPYC)."]}}